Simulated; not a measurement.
{"formula": "TcCl3", "space_group": "R-3m", "property": "band gap", "method": {"name": "HSE06, without phonons or spin–orbit coupling", "program": "dft", "known_error": "In our one test on a magnet of a 4d or 5d metal HSE06's gap was about 2 eV wider than the measured one, and in 44 magnetic insulators of 3d metals it missed by 0.7 eV on average."}, "notes": ["Coordinates of k are in the reciprocal axes of the conventional cell.", "The remaining notes are on the crystal's structure and ground state.", "r²SCAN+rVV10 can choose the wrong magnetic order, or give one to a crystal that really has none."], "caution": "The crystal's structure or ground state is in some doubt; see the notes after the results.", "structure": {"cell": {"a": 10.191, "c": 19.999}, "sites": [["Tc", "18h", 0.0797, 0.9203, 0.2731], ["Cl", "18h", 0.1051, 0.8949, 0.1632], ["Cl", "18h", 0.1056, 0.8944, 0.3898], ["Cl", "18h", 0.1556, 0.8444, 0.7239]], "relaxed_in": "r²SCAN+rVV10", "starting_structure": "a measured one from the Crystallography Open Database"}, "values": {"band_gap_eV": 1.85, "gap_type": "indirect, but nearly direct", "valence_top_at": "zone-boundary point k = (0, 0.5, 1)", "conduction_bottom_at": "zone-boundary point k = (0, 0, 1.5)", "least_direct_gap_eV": 1.87, "least_direct_gap_at": "zone-boundary point k = (0, 0.5, 1)"}, "ground_state": {"method": "r²SCAN+rVV10", "program": "dft", "energy_above_hull_meV_per_atom": 0, "band_gap_eV": 0.97, "magnetic_order": "antiferromagnetic"}, "notes_on_the_results": {"notes": ["HSE06 was started in more than one way, since it can stay in whichever state of an open shell it begins with.", "The run that is given began from a filling of the orbitals that a search in PBEsol+U had found, with a U on the d or f orbitals in its semilocal first stage alone.", "It ends 0.8 meV per atom below the state that HSE06 reaches from r²SCAN+rVV10's moments alone, on the same structure, though in another build of the DFT code.", "Its moments differ in size from r²SCAN+rVV10's: 0.90 μB on one Tc, against 0.44.", "Its orbitals have less symmetry than the structure, which wasn't relaxed in that state.", "A distortion would probably widen the gap, and an edge may lie at only some of the k-points that the structure makes equivalent.", "Another state of the electrons lies only 0.8 meV per atom above this one in HSE06, and has a gap of about 1.7 eV, so the result hangs on a very small difference in energy.", "The remaining notes are on the crystal's structure and ground state.", "In its magnetic order, a distortion strains the crystal by up to 0.4% and shifts atoms by up to 0.04 Å, which is averaged out in the structure that is given."]}, "run_times": {"this_property": ["HSE06 single point with band energies (24 atoms, 12 k-points, bands at 5 k-points, spin-polarised): 2.9 min on 16 vCPUs (AMD EPYC).", "PBEsol+U single point (24 atoms, 6 k-points, spin-polarised): 2.1 min on 4 vCPUs (Intel Xeon).", "PBEsol+U single point (24 atoms, 6 k-points, spin-polarised): 9 s on 16 vCPUs (Intel Xeon).", "PBEsol+U search for the lowest filling of the orbitals (24 atoms, 6 k-points, spin-polarised, light settings): 3.7 min on 4 vCPUs (Intel Xeon).", "HSE06 single point with band energies, 2 runs (24 atoms, 12 k-points, spin-polarised): 6.8 min (bands at 3 k-points) and 8.3 min (bands at 5 k-points) on 32 vCPUs (Intel Xeon).", "Together these used 9.3 vCPU-hours."]}}